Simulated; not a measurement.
{"formula": "Ta4GeC2N", "space_group": "P-6m2", "property": "optical response and colour of a metal", "method": {"name": "r²SCAN", "program": "dft", "known_error": "In our tests on 21 metals, its reflectance near 633 nm missed the measured one by 4 percentage points in the median, but by 19 to 28 in copper, TiN and AuAl₂, and in an earlier test by 38 in VN."}, "notes": ["The spectrum is that of independent particles, without local fields or spin–orbit coupling. The free electrons' damping isn't calculated, but taken as 0.1 eV. The transitions between bands are smeared by 0.1 eV, and their lifetimes, which would smooth peaks and dips, are left out.", "A reflectance is a flat surface's at normal incidence, and the colour is that of its mirror reflection in daylight. They and ε are means over polarisations. The film is free-standing and has that mean ε, and the sunlight is AM1.5G. The sphere is far smaller than the wavelength, and a value for a range is a mean over photon energy.", "The lowest plasmon is taken as the first energy at which ε₁ rises through zero with an ε₂ under 2, or under 5 if that zero is sharp. The strongest peak of energy loss can lie far higher. Over 8 eV ε₁ often grazes zero, so the plasmon can be many eV wide, and another zero could have counted. Its energy hasn't been tested against measurement."], "structure": {"cell": {"a": 3.182, "c": 11.514}, "sites": [["Ta", "2g", 0, 0, 0.375], ["Ta", "2h", "1/3", "2/3", 0.173], ["Ge", "1a", 0, 0, 0], ["C", "2i", "2/3", "1/3", 0.2732], ["N", "1d", "1/3", "2/3", 0.5]], "relaxed_in": "r²SCAN", "starting_structure": "a calculated one from the Open Quantum Materials Database"}, "values": {"unscreened_plasma_energy_of_free_electrons_eV": 5.2, "least_unscreened_plasma_energy_over_polarisations_eV": 3.81, "polarisation_of_plasmon_and_onset": "across c", "lowest_plasmon_eV": 22.93, "interband_onset_eV": null, "reflectance_percent": {"450 nm": 50, "550 nm": 55, "633 nm": 54, "650 nm": 54}, "permittivity_at_633_nm": {"ε1": 1.6, "ε2": 21}, "interband_ε2": {"0.5 eV": 58, "0.75 eV": 49, "1 eV": 37, "1.25 eV": 32, "1.5 eV": 23, "2 eV": 22, "3 eV": 14, "5 eV": 8.9}, "colour_CIELAB": {"L*": 79, "a*": -2, "b*": 4, "C*": 5}, "sunlight_absorbed_by_an_opaque_piece_percent": 40, "daylight_through_a_10_nm_film_percent": 21, "width_of_hyperbolic_range_eV": 0.0, "absorption_of_a_small_sphere_in_water_um2_per_um3": {"400 to 700 nm": 15, "700 to 1350 nm": 5.2}, "mean_interband_ε2_from_800_to_2500_nm": 39}, "ground_state": {"method": "r²SCAN", "program": "dft", "energy_above_hull_meV_per_atom": 96, "magnetic_order": "none"}, "notes_on_the_results": {"notes": ["The free electrons' plasma energy is 5.20 eV (5.8 across c and 3.8 along c). The plasmon is given for light polarised across c, where the crystal conducts best. That polarisation's ε₁ first rises through zero at 1.88 eV, but with an ε₂ of 20 that is too damped to count as a plasmon. The lowest zero that is sharp, or has little loss, is the plasmon at 22.93 eV.", "Up to 8 eV, the mean ε₂ of the transitions between bands has a local peak of 62 at 0.6 eV. For light polarised across c, the ε₂ of the transitions between bands is already over 1 at 0.3 eV, the lowest energy that is looked at, so no onset is given. A clear window, in which it stays under 1 just above the plasmon, is looked for only where the plasmon lies under 5 eV.", "The absorption of a small sphere of it in water has no strong, clear peak between 0.5 and 5 eV, but rises to 49 μm² per μm³ by 5 eV. The sphere's plasmon needs ε₁ near −3.5 and a small ε₂.", "From 4.13 eV to 4.97 eV, ε₁ is negative for one polarisation and positive for another, and that is the widest of several such stretches. But to count as hyperbolic it has to be larger in size than ε₂ in both, and no such range is 0.05 eV wide. Within that stretch it comes nearest at 4.64 eV, where ε is 2.5 + 9.9i across c and −2.5 + 9.1i along c."]}, "run_times": {"this_property": ["r²SCAN single point with independent-particle optics (8 atoms, 784 k-points, 94 bands, k·p interpolation between the k-points): 49 s on 4 vCPUs (AMD EPYC)."]}}